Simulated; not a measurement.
{"material": "amorphous Ta₆₆Y₂₁Al₁₃ oxide", "family": "amorphous high-κ oxides", "design": {"base": "Ta", "second": "Al", "second_percent": 13, "third": "Y", "third_percent": 21, "fourth": null, "fourth_percent": 0, "nitrogen": 0}, "nominal_atomic_percent": {"Al": 4.11, "O": 68.35, "Ta": 20.89, "Y": 6.65}, "method": "One cell of this glass, which learned potentials quenched from the melt and DFT then relaxed. One cell's values scatter about the glass's. Springs kept the hot anions from pairing. So fast a quench leaves more disorder than a real glass has, and the composition may really crystallise or unmix. VASP then calculated the cells in r²SCAN+rVV10 at one k-point, without spin. A cell counts as relaxed if no force is over 0.15 eV/Å. A learned potential proposes how the ions follow a strain or a field, and directions in which it slides are pinned. That can leave one cell's modulus a fifth too high. The moduli are Voigt's averages, an upper bound. Neighbours are counted within 1.32 times the cation's usual distance to its three nearest anions, and their means are over the cations. The mean bond length averages each kind of bond's median. The formation energy is from the elements' crystals and molecules, whose runs had their own cutoff and k-meshes, with no correction. The electrons' responses are plain r²SCAN's. The spectrum is of independent electrons on a finer mesh, with the empty bands raised by HSE06's shift. Tauc's line is fitted where α is 30,000 to 200,000 per cm, and no gap is given where it ends well below the cells' lowest transitions. The index is at 633 nm, from ε∞ in a finite field, with that spectrum's dispersion.", "check_against_measurements": {"summary": "Against measurements on dense films and bulk glasses of oxides and oxynitrides, this method's mean error, and its root-mean-square error in a change, were: density 1% low and 5% (45 cases); Young's modulus 18% low and 21% (29 cases); index 1% high and 3% (34 cases); dielectric constant κ 3% low and 37% (76 cases); Tauc gap 13% low and 23% (31 cases, and 1 with no value). Over amorphous materials of all sorts, they were 1% high and 2% for 50 bond lengths, and 1% high and 13% for 53 coordination numbers. No formation energy or thermal conductivity was compared.", "properties": {"density": {"bar": "met", "least_change_taken_as_resolved": "12%"}, "Young's modulus": {"bar": "missed, with an error in a change of 21% (23% among films), against a bar of 11% and 64% for predicting no change", "least_change_taken_as_resolved": "26%"}, "refractive index": {"bar": "missed, with an error in a change of 4.1% among films, against a bar of 3.5% and 19% for predicting no change", "least_change_taken_as_resolved": "7%"}, "dielectric constant κ": {"bar": "missed, with an error in a change of 37% (45% among films), against a bar of 15% and 90% for predicting no change", "least_change_taken_as_resolved": "57%"}, "Tauc gap": {"bar": "missed, with an error in a change of 23%, against a bar of 9% and 39% for predicting no change", "least_change_taken_as_resolved": "26%"}, "mean bond length": {"bar": "missed, with an error in a change of 2.7% among films, against a bar of 2% and 22% for predicting no change", "least_change_taken_as_resolved": "4%"}, "mean coordination number": {"bar": "missed, with an error in a change of 13% (15% among films), against a bar of 10% and 69% for predicting no change", "least_change_taken_as_resolved": "17%"}}}, "atoms_in_the_cell": {"Al": 4, "O": 69, "Ta": 21, "Y": 7}, "density_g_per_cm3": 6.983, "youngs_modulus_gpa": 103.583, "mean_coordination": 5.938, "mean_bond_length_angstrom": 2.05, "formation_energy_ev_per_atom": -3.225, "bulk_modulus_gpa": 81.175, "shear_modulus_gpa": 40.232, "failures": [], "structure_from_the_learned_potential": {"cubic_cell_side_angstrom": 11.185, "positions_angstrom": {"Al": [[8.537, 3.652, 2.912], [4.477, 1.691, 5.732], [9.123, 8.177, 7.988], [4.859, 1.884, 8.367]], "O": [[9.262, 10.726, 1.615], [1.276, 10.808, 6.253], [1.035, 2.222, 3.128], [6.879, 0.11, 9.541], [8.869, 8.088, 6.208], [9.505, 8.142, 0.765], [10.895, 8.239, 8.129], [1.242, 4.777, 6.117], [0.64, 8.85, 1.741], [9.317, 1.555, 10.637], [2.673, 6.872, 9.542], [0.624, 1.589, 9.12], [4.358, 10.105, 10.039], [5.462, 8.831, 3.165], [9.011, 6.481, 8.629], [6.72, 8.874, 0.149], [8.997, 1.99, 2.722], [7.608, 9.002, 8.509], [1.866, 11.123, 3.588], [3.666, 4.759, 4.871], [10.44, 6.123, 6.059], [0.482, 8.616, 5.103], [6.308, 5.566, 8.843], [6.171, 2.671, 9.175], [0.651, 0.14, 0.874], [0.155, 3.794, 10.473], [3.84, 9.162, 5.457], [1.903, 7.118, 6.413], [2.45, 9.276, 8.049], [2.008, 2.595, 0.617], [9.975, 10.167, 10.028], [7.89, 4.36, 6.795], [2.372, 5.403, 1.336], [6.818, 3.84, 2.794], [0.216, 6.326, 1.15], [10.968, 2.265, 5.825], [0.69, 4.927, 3.613], [3.947, 5.558, 7.55], [6.898, 0.028, 3.42], [4.29, 2.968, 7.11], [2.619, 2.092, 5.558], [8.379, 3.73, 10.017], [4.286, 3.361, 2.171], [4.787, 5.837, 2.531], [4.513, 0.427, 4.451], [10.439, 0.07, 4.413], [7.824, 6.677, 2.633], [9.49, 4.696, 1.817], [4.983, 7.882, 9.217], [9.689, 10.428, 6.988], [2.053, 7.244, 3.547], [8.88, 1.892, 7.993], [6.322, 5.739, 4.961], [3.685, 4.279, 10.288], [1.311, 9.459, 10.375], [10.12, 4.072, 8.006], [9.031, 4.041, 4.579], [8.795, 9.464, 3.96], [5.195, 6.032, 0.043], [3.409, 1.654, 9.338], [6.723, 9.817, 5.855], [8.279, 1.443, 5.477], [1.91, 4.042, 8.4], [5.366, 0.776, 7.086], [5.403, 2.767, 4.658], [10.244, 6.982, 3.672], [3.2, 8.114, 0.688], [3.733, 0.635, 1.651], [6.635, 1.768, 0.732]], "Ta": [[1.76, 7.391, 1.747], [4.05, 4.764, 1.021], [8.006, 4.914, 8.564], [0.72, 6.272, 4.829], [9.217, 2.876, 6.167], [1.099, 1.144, 4.89], [3.009, 4.269, 6.525], [8.782, 0.224, 3.298], [10.233, 2.684, 9.406], [2.98, 8.766, 9.982], [1.96, 0.94, 1.93], [5.434, 9.971, 4.59], [7.418, 1.822, 10.322], [6.19, 9.42, 9.733], [5.406, 4.568, 3.936], [9.605, 6.682, 1.95], [2.102, 2.846, 9.846], [10.551, 9.85, 0.546], [4.453, 6.006, 9.312], [2.174, 8.981, 6.199], [9.989, 9.463, 5.37]], "Y": [[0.343, 5.965, 7.961], [6.024, 7.466, 1.698], [0.516, 4.037, 1.668], [8.432, 6.244, 5.029], [5.486, 1.574, 2.633], [7.576, 0.09, 7.245], [0.329, 10.368, 8.51]]}}, "structure_relaxed_by_dft": {"cubic_cell_side_angstrom": 11.024, "positions_angstrom": {"Al": [[8.323, 3.454, 2.771], [4.31, 1.642, 5.57], [9.178, 8.625, 8.196], [4.529, 1.952, 8.157]], "O": [[9.379, 10.37, 1.571], [0.978, 10.478, 6.095], [0.975, 2.057, 2.925], [6.594, 0.457, 9.555], [8.763, 8.145, 6.436], [9.503, 7.846, 0.562], [0.065, 8.436, 7.491], [1.14, 4.607, 6.042], [0.758, 8.573, 1.681], [8.809, 1.711, 10.563], [2.841, 6.748, 9.369], [0.442, 1.675, 8.846], [4.256, 10.115, 9.932], [5.331, 8.277, 3.312], [9.253, 6.831, 8.713], [6.672, 9.156, 0.524], [8.376, 1.69, 2.652], [7.439, 9.168, 8.577], [1.747, 10.806, 3.361], [3.571, 4.794, 4.821], [10.215, 6.078, 5.954], [0.518, 8.275, 4.941], [6.492, 5.948, 8.736], [5.889, 2.892, 8.746], [0.836, 0.083, 0.567], [0.225, 3.517, 10.486], [3.604, 9.081, 5.336], [2.051, 6.78, 6.382], [2.597, 9.206, 7.978], [2.373, 2.609, 0.611], [9.914, 9.627, 9.648], [7.979, 4.546, 6.743], [2.515, 5.181, 1.12], [6.622, 3.738, 2.663], [0.296, 6.093, 1.097], [10.691, 2.243, 5.626], [0.605, 4.656, 3.573], [4.298, 5.594, 7.497], [6.739, 10.617, 3.208], [3.837, 2.977, 6.892], [2.52, 1.617, 5.345], [8.083, 3.956, 9.877], [4.036, 3.112, 2.558], [4.663, 5.558, 2.398], [4.547, 0.403, 4.283], [10.167, 0.006, 4.399], [7.655, 6.597, 2.342], [9.354, 4.398, 1.667], [5.079, 7.807, 9.71], [9.516, 10.41, 7.186], [2.101, 6.903, 3.503], [8.713, 2.085, 7.849], [6.294, 5.724, 4.852], [3.716, 4.103, 10.008], [1.284, 9.047, 10.216], [10.04, 4.331, 8.3], [8.782, 3.975, 4.383], [8.782, 9.077, 4.132], [5.388, 5.469, 0.087], [3.077, 1.551, 9.051], [6.486, 9.622, 5.851], [7.967, 1.41, 5.407], [1.848, 4.303, 8.375], [5.143, 0.829, 6.976], [5.422, 2.753, 4.744], [10.07, 6.693, 3.486], [3.334, 7.943, 0.762], [3.876, 0.438, 1.581], [5.735, 2.543, 0.504]], "Ta": [[1.889, 7.05, 1.704], [4.132, 4.183, 1.025], [8.183, 5.266, 8.449], [0.666, 6.04, 4.729], [8.943, 2.873, 5.931], [0.943, 1.068, 4.637], [2.969, 4.613, 6.555], [8.62, 10.875, 3.186], [9.893, 2.676, 9.33], [3.077, 8.61, 9.865], [2.1, 0.782, 1.78], [5.299, 9.69, 4.482], [6.931, 2.281, 10.156], [6.13, 9.554, 9.892], [5.304, 4.51, 3.934], [9.428, 6.366, 1.78], [2.01, 2.956, 9.687], [10.608, 9.437, 0.415], [4.627, 5.871, 9.329], [2.04, 8.712, 6.201], [10.053, 9.347, 5.61]], "Y": [[0.331, 6.085, 7.878], [5.734, 7.324, 1.486], [0.659, 3.882, 1.621], [8.266, 6.599, 4.9], [5.628, 1.542, 2.665], [7.317, 0.151, 7.192], [0.59, 10.483, 8.414]]}}, "run_times": ["melt and quench on the learned potential PET-MAD-S 1.6 (with VASP's single points, to correct its pressure), 6 runs (101 to 102 atoms): 7,457 to 8,630 s each on 4 vCPUs (AMD EPYC).", "r²SCAN+rVV10 relaxation in VASP, 6 runs (101 to 102 atoms): 403 to 1,710 s each on 16 vCPUs (AMD EPYC, Intel Xeon).", "r²SCAN response to a field in VASP, 4 runs (101 atoms): 963 to 2,849 s each on 16 vCPUs (AMD EPYC, Intel Xeon).", "r²SCAN+rVV10 force constants in VASP, 4 runs (101 atoms): 420 to 1,000 s each on 16 vCPUs (AMD EPYC, Intel Xeon).", "r²SCAN+rVV10 elastic constants in VASP, 6 runs (101 to 102 atoms): 930 to 1,485 s each on 16 vCPUs (AMD EPYC).", "HSE06 levels in VASP, 4 runs (101 atoms): 252 to 333 s each on 16 vCPUs (AMD EPYC).", "r²SCAN optical spectrum in VASP, 4 runs (101 atoms): 557 to 1,455 s each on 16 vCPUs (AMD EPYC)."]}